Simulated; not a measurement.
{"step": "(CH3)2NNH2* → CH3N(CH2)NH2* + H*", "covered_by": "PF3*, 3 in the cell, or 2.9 a nm²", "face": "Ru(0001)", "about": "Part of a network of reactions for the thermal atomic layer deposition of Ru on itself. The slab was cut from the crystal at rev-vdW-DF2's lattice (a = 2.711, c = 4.276 Å), and is 6.4 Å thick, with its lowest 50% of atoms held. In rev-vdW-DF2's tests of this slab with Cl, CO and an adatom, a finer k-mesh than the energies' moved an energy of adsorption by up to 0.01 eV (0.5%), a wider cell (where the site was the same) by 0.01 eV (0.6%), and more held layers by 0.07 eV (3.3%), where the percentages are of those energies' mean size.", "method": "Plane-wave PAW DFT in our DFT code. rev-vdW-DF2 made the structures and vibrations, from starts that learned potentials proposed, and r²SCAN+rVV10, optB88-vdW and RPBE are single points on those structures. optB88-vdW is close kin to rev-vdW-DF2, so their agreement shows little. RPBE has no dispersion, so it binds large fragments too weakly, to the slab and to each other. A star marks what is adsorbed. Energies are electronic, with no zero-point energy unless they say so. PET-MAD ran with D3 dispersion. The slab is Ru64, with its lowest 32 atoms held, in a cell of 1.02 nm² by 25 Å, with a dipole correction. Its k-mesh is 2×2 shifted for structures and 3×3 shifted for energies, which are extrapolated from a Gaussian smearing of 0.2 eV. Each energy had a search for lower electronic states. rev-vdW-DF2's also tested for a magnet, and the other methods have spin only where it found one. In a bond or a structure the slab's atoms are marked (s) and the layer's (l), and z is from the slab's highest atom under the layer alone. Atoms count as bonded within 1.22 times the sum of their covalent radii plus 0.1 Å, and hollows of different stacking aren't told apart. Wavenumbers are with the slab held still, so by the reduced mass the stretch of a bond to one of its atoms is too low, by up to about half where that atom is much the lighter. The layer is held still too, so the stretch of a heavy atom's bond to one of its light atoms can be several times too low. The layer's copies are spectators, and whatever the equation names is added to them. Every structure has that same count, which stay whole on the slab but are arranged anew, and its energy is taken against the layer alone, as its own search arranged it, which needn't be the lowest way. What is added can squeeze the spectators into the rest of a small cell, which can cost more than on a wide face at this coverage. Only a metal atom that is added, bare or in a complex, may bond to spectators, and not if one of its ligands is their like. Any other bond to one counts as another species, and so as another step. Whether such a layer would form, or last at a process's temperature, isn't tested here. Each reactant and product is at its lowest found, in a cell of its own with the whole layer.", "the_layer_alone_in_rev-vdW-DF2": {"copies_by_their_bonds": {"P to 1 Ru": 3}}, "search": "The learned potential PET-MAD began 18 scans and 40 guesses with the bonds half made, tried tops in 112 further arrangements of the spectators, and refined the lowest. DFT tried 3 of its lowest paths, and a lower one may exist. Moves between sites, of the spectators too, are taken to be faster than the step.", "known_errors": ["Against 15 barriers of small molecules on Ru, Rh, Ir and NiAl, derived from measurements (three are those of functionals that match molecular beams, one of them RPBE), the mean absolute error was 0.41 eV (46% of the mean size) in rev-vdW-DF2, 0.50 (55%) in r²SCAN+rVV10, 0.35 (39%) in optB88-vdW and 0.16 (18%) in RPBE. On average rev-vdW-DF2 put the 7 from the gas 0.56 eV (77%) too low, the 5 splittings on the surface 0.29 eV (31%) too low and the 3 recombinations 0.28 eV (22%) too high. In rev-vdW-DF2, 29 differences between them of over 0.2 eV (0.87 on average) were 58% off, and 86% had the right sign. So rev-vdW-DF2 missed our pass mark (0.2 eV and 25%, with differences under 50% off and 85% right in sign). RPBE met it. Trends between faces are barely tested. No measured case had a halogen, a precursor or a large ligand, or was on Mo or a silicide.", "That check is of clean faces. Among spectators only two values were checked, water's binding among O on Ru and CO's barrier to burning among O on Rh (with 0.44 of a layer, against the measured 0.5), and the mean absolute error was 0.18 eV (20% of the mean size) in rev-vdW-DF2, 0.33 (37%) in r²SCAN+rVV10, 0.18 (21%) in optB88-vdW and 0.27 (30%) in RPBE. These are too few for a pass.", "A lower arrangement may exist. A fragment that is no step's reactant has seldom had such a start.", "Of 161 random states and tops on covered faces, a search twice as long from another seed found one lower by over 0.1 eV for 29 (18%), by 1.12 eV at most, and only a higher one for 25. It found one for 1 of the 2 that had none.", "In 14 random cases with no spin in the narrower cells, VASP's r²SCAN+rVV10 gave the saddles' heights over their two ends within 0.008 eV of this program's on average (1.0% of their mean size), and 0.04 eV at worst."], "outcome": "The top is a saddle that was converged on DFT's forces, with a negative curvature along its mode. DFT relaxations from its two sides gave the structures before and after it. Those could stop at 0.05 eV/Å, so either may be a shelf and no true minimum.", "top_above_the_reactants_eV": {"covered": {"rev-vdW-DF2": 0.69, "r²SCAN+rVV10": 0.71, "optB88-vdW": 0.82, "RPBE": 0.85, "range": "0.16 eV, 21% of their mean size (0.13 eV without RPBE)"}, "clean": {"rev-vdW-DF2": 0.55, "r²SCAN+rVV10": 0.54, "optB88-vdW": 0.66, "RPBE": 0.7}}, "top_above_the_free_molecule_eV": {"covered": {"rev-vdW-DF2": -1.45, "r²SCAN+rVV10": -1.63, "optB88-vdW": -1.41, "RPBE": 0.26, "range": "1.89 eV, 159% of their mean size (0.22 eV without RPBE)", "signs": "differ, but only by RPBE's"}, "clean": {"rev-vdW-DF2": -1.26, "r²SCAN+rVV10": -1.52, "optB88-vdW": -1.15, "RPBE": 0.21}}, "rise_of_the_top_from_the_clean_face_eV": {"rev-vdW-DF2": -0.19, "r²SCAN+rVV10": -0.11, "optB88-vdW": -0.26, "RPBE": 0.05, "range": "0.31 eV, 203% of their mean size (0.15 eV without RPBE)", "signs": "differ, but only by RPBE's"}, "rates": {"about": "By transition-state theory, at kT/h over the highest in free energy of the top and the two sides, with no tunnelling, diffusion or count of equivalent paths. Where two fragments meet, a constant is per site, and is to be multiplied by both coverages. The adsorbate's atoms vibrate harmonically on a rigid slab, with imaginary modes and those under 50 cm⁻¹ raised to that, which understates the entropy of what is loosely bound. They leave out the layer's own vibrations and the entropy of its arrangements. The products apart have no energy here, so no rise to them is counted.", "°C": [200, 300, 400], "forward": {"rev-vdW-DF2_zero_point_change_to_the_top_eV": -0.15, "rev-vdW-DF2_prefactor_over_the_top_at_300_°C_per_s": "3.0e+12", "log10_rate_constant_per_s": {"rev-vdW-DF2": [6.7, 7.7, 8.5], "r²SCAN+rVV10": [6.4, 7.5, 8.3], "optB88-vdW": [5.3, 6.6, 7.5], "RPBE": [5.0, 6.4, 7.3], "range": [1.7, 1.3, 1.2], "range_without_RPBE": [1.4, 1.1, 1.0]}}, "from_the_gas": {"about": "Of an ideal gas that is trapped at every collision, and then either leaves or takes this step, on 15 sites a nm². It assumes a free way to where the path begins, which may be a ready hole in the layer, so the real chance may be orders of magnitude lower.", "collisions_per_site_and_s_at_10_Pa": [10000.0, 9500.0, 8700.0], "log10_chance_per_collision_if_the_way_in_is_free": {"rev-vdW-DF2": [0.0, 0.0, 0.0], "r²SCAN+rVV10": [0.0, 0.0, 0.0], "optB88-vdW": [0.0, 0.0, 0.0], "RPBE": [-8.1, -7.6, -7.2], "range": [8.1, 7.6, 7.2], "range_without_RPBE": [0.0, 0.0, 0.0]}}}, "in_rev-vdW-DF2": {"apart": {"(CH3)2NNH2*": "N to 1 Ru (×2)", "H*": "H to 3 Ru"}, "along_the_path": {"before": {"eV_against_the_top_on_the_structures_mesh": -0.7, "parting_C1–H4_Å": 1.1, "bonded": "N to 1 Ru (×2)"}, "top": {"eV_against_the_top_on_the_structures_mesh": 0.0, "parting_C1–H4_Å": 1.49, "bonded": "C to 1 Ru; H to 1 Ru; N to 1 Ru (×2)"}, "after": {"eV_against_the_top_on_the_structures_mesh": -0.75, "parting_C1–H4_Å": 2.55, "bonded": "C to 1 Ru; H to 3 Ru; N to 1 Ru (×2)"}}, "at_the_top": {"bonds_to_the_slab_Å": {"C1–Ru(s)": [2.27], "H4–Ru(s)": [1.66], "N5–Ru(s)": [2.26], "N10–Ru(s)": [2.21]}, "own_bonds_Å": {"C1–N5": 1.48, "N5–C6": 1.48, "N5–N10": 1.46}, "bader_charge_e": 0.14, "bader_charges_e": {"C1": 0.13, "N5": -0.65, "C6": 0.28, "N10": -0.69}, "work_function_eV": {"the_layer_alone": 5.68, "with_it": 4.66}, "wavenumbers_cm-1": "995i 124 130 143 215 266 310 336 456 478 497 572 615 781 793 934 1007 1073 1105 1132 1183 1205 1292 1390 1410 1424 1435 1575 1895 2864 2916 3006 3016 3047 3226 3332", "to_the_nearest_spectators_Å": ["H11–F(l) 2.12", "H12–F(l) 2.20", "H4–P(l) 2.96"], "structure_Å": "C1 0.00 0.00 2.13; H2 0.60 0.25 3.03; H3 -0.97 0.51 2.24; H4 1.23 0.36 1.38; N5 -0.21 -1.46 2.05; C6 -1.01 -1.98 3.19; H7 -2.01 -1.52 3.13; H8 -1.12 -3.06 3.08; H9 -0.53 -1.72 4.14; N10 1.12 -2.05 2.03; H11 1.72 -1.61 2.74; H12 1.03 -3.05 2.27; Ru(s) 0.39 0.53 -0.05; Ru(s) -0.92 -1.80 -0.06; Ru(s) 1.76 -1.86 -0.08; F(l) 3.71 -0.96 3.10; F(l) 1.61 -5.05 2.99; P(l) 1.85 3.14 2.18"}}, "doubts": ["The barrier to getting through the layer from the gas has no estimate here, and may be what limits this step."], "run_times": ["a search for a fragment's layers with the learned potential PET-MAD (96 atoms): 1,696 s on 16 vCPUs (AMD EPYC).", "anneals by molecular dynamics, and relaxations with a learned potential, and not DFT (76 atoms): 89 s on one shared H100.", "relaxations with a learned potential, and not DFT (76 atoms): 2 s on one shared H100.", "rev-vdW-DF2 relaxation of a slab in our DFT code, 4 runs (76 atoms): 71 to 138 s each on 16 vCPUs (AMD EPYC).", "rev-vdW-DF2 single point on a slab in our DFT code, with a search for lower electronic states, 4 runs (76 to 88 atoms): 37 to 569 s each on 16 vCPUs (AMD EPYC, Intel Xeon).", "a search for a fragment's poses with the learned potential PET-MAD (76 atoms): 376 s on 16 vCPUs (AMD EPYC).", "a search for a step's saddles with the learned potential PET-MAD, 2 runs (76 to 88 atoms): 800 to 1,624 s each on 16 vCPUs (AMD EPYC).", "a search for a fragment's poses among spectators with the learned potential PET-MAD (88 atoms): 1,098 s on 16 vCPUs (Intel Xeon).", "rev-vdW-DF2 search for a saddle and its ends in our DFT code, with the learned potential PET-MAD choosing the steps (88 atoms): 921 s on 16 vCPUs (Intel Xeon).", "r²SCAN+rVV10 single point on a slab in our DFT code, with a search for lower electronic states, 2 runs (76 to 88 atoms): 176 to 1,033 s each on 16 vCPUs (AMD EPYC, Intel Xeon).", "optB88-vdW single point on a slab in our DFT code, with a search for lower electronic states, 2 runs (76 to 88 atoms): 54 to 76 s each on 16 vCPUs (AMD EPYC).", "RPBE single point on a slab in our DFT code, with a search for lower electronic states, 2 runs (76 to 88 atoms): 43 to 155 s each on 16 vCPUs (AMD EPYC, Intel Xeon).", "rev-vdW-DF2 force constants of an adsorbate by finite differences in our DFT code, 2 runs (88 atoms): 679 to 1,036 s each on 16 vCPUs (AMD EPYC, Intel Xeon)."]}